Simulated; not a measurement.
{"formula": "Sc5Ni4Si6", "space_group": "Immm", "property": "electric field gradients and quadrupole couplings", "method": {"name": "r²SCAN", "program": "our DFT code", "known_error": "In our tests on 74 crystals, 83 quadrupole couplings of various elements lay typically 10% from the measured ones, and within 25% four times in five, though small ones can be far off."}, "notes": ["The gradients are for atoms at rest. Vzz is the tensor's principal value of largest size. A coupling is the size of eQVzz/h, for the isotope's tabulated quadrupole moment Q (Stone, IAEA, INDC(NDS)-0833, 2021). A site's number counts its element's sites in the structure's order.", "The gradient at Ni is less sure than the known error says. In our repeats of gradients over 0.3 × 10²¹ V/m² that passed our other checks, our DFT code's and VASP's sizes differed by over a quarter at 17 of 48 sites of Ni and 12 of 44 of Ir, against 4% of all others."], "caution": "Some of these results are doubtful; see the notes after them.", "structure": {"cell": {"a": 3.896, "b": 8.999, "c": 13.028}, "sites": [["Sc", "2a", 0, 0, 0], ["Sc", "4h", 0, 0.1735, 0.5], ["Sc", "4i", 0, 0, 0.2738], ["Ni", "8l", 0, 0.2677, 0.1721], ["Si", "4j", 0.5, 0, 0.4091], ["Si", "8l", 0, 0.366, 0.345]], "relaxed_in": "r²SCAN", "starting_structure": "a calculated one, made by putting other elements into a structure from the Materials Project or the Crystallography Open Database and relaxing it with the learned potential PET-OMat"}, "values": {"sites": {"Sc1": {"Vzz_1e21_V_per_m2": -1.57, "asymmetry": 0.68, "Vzz_axis": "along a", "isotope": "45Sc", "quadrupole_coupling_size_MHz": 8.36, "highest_NQR_line_MHz": 1.7}, "Sc2": {"Vzz_1e21_V_per_m2": 2.37, "asymmetry": 0.19, "Vzz_axis": "along a", "isotope": "45Sc", "quadrupole_coupling_size_MHz": 12.6, "highest_NQR_line_MHz": 2.7}, "Sc3": {"Vzz_1e21_V_per_m2": 0.27, "asymmetry": 0.23, "Vzz_axis": "along b", "isotope": "45Sc", "quadrupole_coupling_size_MHz": 1.42, "highest_NQR_line_MHz": 0.303}, "Ni": {"Vzz_1e21_V_per_m2": 3.57, "asymmetry": 0.48, "isotope": "61Ni", "quadrupole_coupling_size_MHz": 14.0, "highest_NQR_line_MHz": 7.25}, "Si1": {"Vzz_1e21_V_per_m2": 2.12, "asymmetry": 0.39}, "Si2": {"Vzz_1e21_V_per_m2": 2.6, "asymmetry": 0.59}}}, "ground_state": {"method": "r²SCAN", "program": "our DFT code", "energy_above_hull_meV_per_atom": 5, "magnetic_order": "none"}, "notes_on_the_results": {"notes": ["At Ni, Si1 and Si2, a coarser mesh of k-points may change the gradient by up to a quarter, or by 0.04 × 10²¹ V/m² where it is small."]}, "run_times": {"this_property": ["Our DFT code, r²SCAN single point with electric field gradients, 2 runs (15 atoms): 15 s (432 k-points) and 20 s (864 k-points) on 16 vCPUs (AMD EPYC)."]}}